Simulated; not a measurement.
{"title": "The resistivity that dilute Al adds to NiSi2", "method": "Plane-wave PAW DFT in our DFT code, at 570 eV with a Fermi–Dirac smearing of 0.1 eV. In a small cell of 81 sites, r²SCAN relaxed each defect from one or more shaken starts with no symmetry, and the lowest end was searched for lower electronic and magnetic states in each functional but LAK, which is run without spin, and only where r²SCAN finds no moment. A moment that gains under 0.01 eV is dropped. That form, and up to two within 0.2 eV of it, were then relaxed with their symmetry held in a large cell of 192 sites at the crystal's own lattice, which chose between them. The resistivity is that of a lone defect in the infinite metal, to all orders in the large cell's self-consistent potential (on 4×4×4 k-points), and is averaged over its equivalent sites and orientations. One at.% is one defect for each 100 of the crystal's atoms. Between the sites, a separate search in that small cell began from the host's own relaxed interstitials, with the guest in the place of a neighbouring host atom. Up to five of its lowest new ends were further starts, and were ranked in the large cell too. One is taken if it's lower by about 0.02 eV or more. At the Ni site, a separate search in that small cell began with the guest in holes beside the empty site, or in the place of an unlike neighbour that had moved onto it. A few of its lowest new ends were further starts, and were ranked in the large cell too. One is taken if it's lower by about 0.02 eV or more. At the Ni site, a lower form of another sort, with the guest well off that site or a host atom off its own, is given separately, as a pair. Its gain is from the final runs, while the energies of the next lowest ends are the relaxations', so the two can differ. PBEsol, RPBE and LAK take the same structure, scaled to their own volume of the crystal. It's the cold, dilute limit, with no phonons, clusters or Kondo effect, and with no spin–orbit coupling unless that is named.", "our tests": "In our r²SCAN tests on about ten symmetric defects in six good metals, a denser mesh or a smearing of 0.04 eV changed the resistivity by at most 2%, and a cell of half the size by at most 4% (or 5% for one very weak scatterer). On 28 impurities' places, about twice as many fresh starts of the same kinds found nothing lower by more than about 0.01 eV, but other kinds of start often did. The functionals' spread is no bound on the error. Every guest between the sites also had a separate search, which began with it in a host atom's place. That found a lower form for about one in twelve, all in compounds, and their records give that form or tell of it. About half of all the guests between the sites also had a wider search in VASP, which led to a form lower than ours for about 4% of them, so some of the rest probably have one too. Where H, B, C, N, O, F, P, S, Cl or Ar stands for a host atom, it was also searched from farther off that site. That found a lower form or pair at about one site in five, as their records say. Other guests had that search only in a few roomy hosts. About 600 of the searched sites also had a wider search in VASP, which led to a still lower form or pair at about 4% of them, so some of the rest probably have one too.", "lab check": "This method passed its lab check on elemental metals. The main method differed from the measured residual resistivities of 67 solutes and vacancies, in 12 elemental metals, by 30% on average, where our limit for passing is 35%. The 6 vacancies were off by a factor of 1.6 on average (5 too high), and the 12 solutes in cobalt by a factor of 1.6 on average (11 too low). The worst was a magnetic solute, too low by a factor of 4.9 in r²SCAN, but within a quarter in three other functionals. The main method differed from 6 less certain values, among them Ru's only two, by a factor of 2.3 on average. We found no measurement for Rh, Ir or a compound.", "host": {"formula": "NiSi2", "structure": "fluorite", "space group": "Fm-3m (225)", "a, b and c in r²SCAN, Å": [5.386, 5.386, 5.386], "note": "By our own energies silicon separates from this compound before it reaches its exact composition. Even beside silicon, Ni would occupy more than 2% of the Si sites at 400 °C in r²SCAN and RPBE, though not in PBEsol, so the real crystal may never be dilute in its defects."}, "defects": [{"defect": "Al as an extra atom that has pushed Si off its site", "the added resistivity in the dilute limit, in µΩ·cm per at.%, as a mean over directions": {"r²SCAN": 26.9, "PBEsol": 23.8, "RPBE": 21.9, "LAK": 28.5}, "the methods' range, as % of their mean": 26, "that resistivity from the small cell, in r²SCAN": {"relaxed": 24.6}, "the relaxed defect, in r²SCAN": {"nearest atoms' distances from it, Å (and those of their sites in the perfect crystal)": ["1 Ni at 2.33 (2.20)", "1 Ni at 2.37 (2.46)", "2 Ni at 2.42 (2.34)", "2 Si at 2.61 (2.58)", "1 Si at 2.65 (0.16)", "1 Si at 2.72 (2.70)", "1 Si at 2.74 (2.69)"], "largest move of a host atom, Å": 2.53, "its distance from the nearest site, which is Si's, Å": 0.16, "host atoms that moved over 1 Å": ["Ni by 1.92 Å, to 1.76 Å from the nearest site, which is Si's", "Si by 2.53 Å, to 0.28 Å from the nearest site, which is Ni's"], "swelling of the crystal at a fixed number of sites, Å³, from the stress": 23.7, "Bader charge, e": 2.13, "host atoms' median Bader charges, e": {"Ni": -0.99, "Si": 0.49}}, "search": {"starts": 3, "of which ended in this form": 1, "next lowest ends, in r²SCAN": [{"eV higher, in the large cell": 0.15, "nearest atoms": {"Ni": 3, "Si": 7}, "shortest distance, Å": 2.38}, {"eV higher, in the large cell": 0.18, "nearest atoms": {"Si": 8, "Ni": 6}, "shortest distance, Å": 2.49}]}, "doubts": ["Some of these results are doubtful; see the notes after them."], "notes_on_the_results": {"doubts": ["A host atom has moved 2.53 Å from its site, so the method is less reliable for it.", "In r²SCAN the pair of the guest and the pushed atom is hardly bound, if at all, as its energy is +0.05 eV against two separate defects, Al on the Si site and an extra Si atom."]}}, {"defect": "Al on the Ni site", "the added resistivity in the dilute limit, in µΩ·cm per at.%, as a mean over directions": {"r²SCAN": 9.73, "PBEsol": 8.85, "RPBE": 8.61, "LAK": 10.3}, "the methods' range, as % of their mean": 18, "that resistivity from the small cell, in r²SCAN": {"relaxed": 9.51, "with the host's atoms left on their sites": 16.0}, "the relaxed defect, in r²SCAN": {"nearest atoms' distances from it, Å (and those of their sites in the perfect crystal)": ["8 Si at 2.47 (2.33)"], "largest move of a host atom, Å": 0.14, "swelling of the crystal at a fixed number of sites, Å³, from the stress": 13.6, "Bader charge, e": 2.19, "host atoms' median Bader charges, e": {"Ni": -0.99, "Si": 0.49}}, "search": {"starts": 1}, "notes_on_the_results": {"doubts": ["In r²SCAN it's only metastable, since the same atoms are 0.67 eV lower as a pair: Al on one of Si's sites, near Si on the Ni site."]}}, {"defect": "Al on the Si site", "the added resistivity in the dilute limit, in µΩ·cm per at.%, as a mean over directions": {"r²SCAN": 1.9, "PBEsol": 1.68, "RPBE": 1.65, "LAK": 1.99}, "the methods' range, as % of their mean": 19, "that resistivity from the small cell, in r²SCAN": {"relaxed": 1.88, "with the host's atoms left on their sites": 2.32}, "the relaxed defect, in r²SCAN": {"nearest atoms' distances from it, Å (and those of their sites in the perfect crystal)": ["4 Ni at 2.39 (2.33)", "6 Si at 2.68 (2.69)"], "largest move of a host atom, Å": 0.06, "swelling of the crystal at a fixed number of sites, Å³, from the stress": 0.2, "Bader charge, e": 2.2, "host atoms' median Bader charges, e": {"Ni": -0.98, "Si": 0.49}}, "search": {"starts": 1}}], "lower pairs": [{"defect": "Al on one of Si's sites, near Si on the Ni site", "the added resistivity in the dilute limit, in µΩ·cm per at.%, as a mean over directions": {"r²SCAN": 17.4, "PBEsol": 16.0, "RPBE": 15.3, "LAK": 18.3}, "the methods' range, as % of their mean": 18, "its energy less that of Al on the Ni site, which has the same atoms, eV": {"r²SCAN": -0.67, "PBEsol": -0.63, "RPBE": -0.56}, "that resistivity from the small cell, in r²SCAN": {"relaxed": 17.9}, "the relaxed defect, in r²SCAN": {"nearest atoms' distances from it, Å (and those of their sites in the perfect crystal)": ["3 Ni at 2.39 (2.31)", "1 Si at 2.50 (0.07)", "3 Si at 2.66 (2.66)", "3 Si at 2.75 (2.73)"], "largest move of a host atom, Å": 2.43, "distance from the site's middle, Å": 2.4, "its distance from the nearest site, which is Si's, Å": 0.07, "host atoms that moved over 1 Å": ["Si by 2.43 Å, to 0.10 Å from the nearest site, which is Ni's"], "swelling of the crystal at a fixed number of sites, Å³, from the stress": 11.1, "Bader charge, e": 2.15, "host atoms' median Bader charges, e": {"Ni": -0.99, "Si": 0.49}}, "search": {"starts": 2, "of which ended in this form": 1, "next lowest ends, in r²SCAN": [{"eV higher, in the large cell": 0.68, "nearest atoms": {"Si": 8}, "shortest distance, Å": 2.47}]}, "doubts": ["Some of these results are doubtful; see the notes after them."], "notes_on_the_results": {"doubts": ["In r²SCAN the pair is hardly bound, if at all, as its energy is +0.11 eV against two separate defects, Al on the Si site and Si on the Ni site."]}}], "where it sits": {"about": "Each place's energy over the lowest one's, in eV, with any host atom that it replaces returned to the crystal. Vibrations are left out, and this doesn't say how much dissolves. Those of the lower pairs that have a displaced host atom are left out of all this, and can be the lowest near a bound. The energies depend on the host's chemical potentials, and are given at the two outer bounds, where one of its own point defects costs nothing. A compound that forms a second phase first can stop an eV or more short of either. A functional is left out if those defects lack it, or if in it they would form by themselves. A place that is lowest at both bounds is lowest at any composition, and otherwise these don't settle it.", "at the bound that is rich in Ni": {"as an extra atom that has pushed Si off its site": {"r²SCAN": 4.55, "PBEsol": 4.04, "RPBE": 3.66}, "on the Ni site": {"r²SCAN": 3.04, "PBEsol": 2.85, "RPBE": 2.59}, "on the Si site": {"r²SCAN": 0.0, "PBEsol": 0.0, "RPBE": 0.0}}, "at the bound that is rich in Si": {"as an extra atom that has pushed Si off its site": {"r²SCAN": 3.8, "PBEsol": 3.33, "RPBE": 3.0}, "on the Ni site": {"r²SCAN": 0.79, "PBEsol": 0.72, "RPBE": 0.62}, "on the Si site": {"r²SCAN": 0.0, "PBEsol": 0.0, "RPBE": 0.0}}, "halfway between those": {"as an extra atom that has pushed Si off its site": {"r²SCAN": 4.18, "PBEsol": 3.68, "RPBE": 3.33}, "on the Ni site": {"r²SCAN": 1.92, "PBEsol": 1.79, "RPBE": 1.61}, "on the Si site": {"r²SCAN": 0.0, "PBEsol": 0.0, "RPBE": 0.0}}}, "series": ["The resistivity of Al between the sites in conductors for wiring", "The resistivity of foreign atoms between the sites of NiSi2", "The resistivity of Al in place of an atom in conductors for wiring", "The resistivity of foreign atoms on the Ni site of NiSi2", "The resistivity of foreign atoms on the Si site of NiSi2", "The resistivity of Al paired with a vacancy or a displaced atom in conductors for wiring"], "structures, in r²SCAN": {"crystal": {"primitive vectors, Å": [[0.0, 2.6932, 2.6932], [2.6932, 0.0, 2.6932], [2.6932, 2.6932, 0.0]], "atoms, Å": ["Ni 0 0 0", "Si 1.3466 1.3466 1.3466", "Si 4.0397 4.0397 4.0397"], "supercell, in primitive vectors": [[4, 0, 0], [0, 4, 0], [0, 0, 4]]}, "Al as an extra atom that has pushed Si off its site": {"place in the crystal, Å": [1.461, 1.461, 1.342], "nearest atoms, from there": ["Al 0 0 0", "Ni 1.326 1.326 -1.375", "Ni -1.628 -1.628 0.562", "Ni 1.3 -1.485 1.398", "Ni -1.485 1.3 1.398", "Si -0.099 2.606 0.01", "Si 2.606 -0.099 0.01", "Si -1.49 -1.49 -1.614", "Si -0.11 -0.11 2.718", "Si 0.007 0.007 -2.736", "Si -2.932 0.095 0.046", "Si 0.095 -2.932 0.046", "Si 2.6 2.6 0.028", "Si 2.595 -0.104 2.715", "Si -0.097 2.616 -2.695", "Si -0.104 2.595 2.715", "Si 2.616 -0.097 -2.695", "Si -2.811 2.631 0.011", "Si 2.631 -2.811 0.011", "Si -0.106 -2.797 2.737", "Si -2.797 -0.106 2.737", "Si -2.919 -0.004 -2.775", "Si -0.004 -2.919 -2.775", "Si -3.071 -3.071 -0.048", "Ni 3.94 1.243 1.368", "Ni 1.243 3.94 1.368"]}, "Al on the Ni site": {"place in the crystal, Å": [0.0, 0.0, 0.0], "nearest atoms, from there": ["Al 0 0 0", "Si 1.425 1.425 1.425", "Si -1.425 -1.425 1.425", "Si -1.425 1.425 -1.425", "Si -1.425 1.425 1.425", "Si 1.425 -1.425 -1.425", "Si 1.425 -1.425 1.425", "Si 1.425 1.425 -1.425", "Si -1.425 -1.425 -1.425", "Ni 2.741 2.741 0", "Ni -2.741 -2.741 0", "Ni 2.741 0 2.741", "Ni 0 -2.741 2.741", "Ni -2.741 0 -2.741", "Ni 0 2.741 -2.741", "Ni 0 2.741 2.741", "Ni -2.741 0 2.741", "Ni -2.741 2.741 0", "Ni 0 -2.741 -2.741", "Ni 2.741 0 -2.741", "Ni 2.741 -2.741 0"]}, "Al on the Si site": {"place in the crystal, Å": [1.347, 1.347, 1.347], "nearest atoms, from there": ["Al 0 0 0", "Ni -1.381 -1.381 -1.381", "Ni 1.381 1.381 -1.381", "Ni 1.381 -1.381 1.381", "Ni -1.381 1.381 1.381", "Si 0 0 2.68", "Si 0 2.68 0", "Si -2.68 0 0", "Si 2.68 0 0", "Si 0 -2.68 0", "Si 0 0 -2.68", "Si 2.698 2.698 -0.003", "Si -2.698 -2.698 -0.003", "Si 2.698 -0.003 2.698", "Si 0.003 -2.698 2.698", "Si -2.698 -0.003 -2.698", "Si 0.003 2.698 -2.698", "Si -0.003 2.698 2.698", "Si -2.698 0.003 2.698", "Si -2.698 2.698 0.003", "Si -0.003 -2.698 -2.698", "Si 2.698 0.003 -2.698", "Si 2.698 -2.698 0.003"]}, "Al on one of Si's sites, near Si on the Ni site": {"place of the site that lost its atom, Å": [0.0, 0.0, 0.0], "nearest atoms, from there": ["Si -0.058 -0.058 -0.058", "Al 1.384 1.384 1.384", "Si -1.368 1.407 1.407", "Si 1.407 -1.368 1.407", "Si 1.407 1.407 -1.368", "Si -1.427 -1.427 1.401", "Si -1.427 1.401 -1.427", "Si 1.401 -1.427 -1.427", "Si -1.446 -1.446 -1.446", "Ni 0.005 -2.711 2.715", "Ni 0.005 2.715 -2.711", "Ni -2.711 0.005 2.715", "Ni -2.711 2.715 0.005", "Ni 2.715 0.005 -2.711", "Ni 2.715 -2.711 0.005", "Ni -2.74 -2.74 -0.007", "Ni -2.74 -0.007 -2.74", "Ni -0.007 -2.74 -2.74", "Ni 2.752 2.752 -0.022", "Ni 2.752 -0.022 2.752", "Ni -0.022 2.752 2.752", "Si 1.352 1.352 4.046", "Si 1.352 4.046 1.352", "Si 4.046 1.352 1.352"]}}, "run_times": ["r²SCAN relaxation of the perfect crystal in our DFT code (3 atoms): 9 s on 8 vCPUs (AMD EPYC).", "r²SCAN relaxations from several starts, without symmetry, in our DFT code, 6 runs (81 to 82 atoms): 296 to 1,042 s each on 16 vCPUs (AMD EPYC, AMD EPYC 9755, AMD EPYC 9R45, Intel Xeon, Intel Xeon 6975P-C).", "r²SCAN relaxation in our DFT code, 6 runs (192 to 193 atoms): 88 to 676 s each on 16 vCPUs (AMD EPYC, AMD EPYC 9755, Intel Xeon, Intel Xeon 6975P-C).", "r²SCAN search for lower electronic states in our DFT code, 4 runs (81 to 82 atoms): 264 to 400 s each on 16 vCPUs (AMD EPYC, Intel Xeon, Intel Xeon 6975P-C).", "PBEsol stresses of the perfect crystal, for its volume, in our DFT code (3 atoms): 7 s on 8 vCPUs (AMD EPYC).", "PBEsol search for lower electronic states in our DFT code, 4 runs (81 to 82 atoms): 117 to 189 s each on 16 vCPUs (AMD EPYC, Intel Xeon 6975P-C).", "RPBE stresses of the perfect crystal, for its volume, in our DFT code (3 atoms): 7 s on 8 vCPUs (AMD EPYC).", "RPBE search for lower electronic states in our DFT code, 4 runs (81 to 82 atoms): 196 to 357 s each on 16 vCPUs (AMD EPYC, AMD EPYC 9755, Intel Xeon, Intel Xeon 6975P-C).", "r²SCAN residual resistivity in our DFT code, 10 runs (81 to 193 atoms): 29 to 741 s each on 16 vCPUs (AMD EPYC, Intel Xeon, Intel Xeon 6975P-C, Intel Xeon Platinum 8488C).", "PBEsol residual resistivity in our DFT code, 4 runs (192 to 193 atoms): 266 to 752 s each on 16 vCPUs (AMD EPYC, Intel Xeon).", "RPBE residual resistivity in our DFT code, 4 runs (192 to 193 atoms): 309 to 395 s each on 16 vCPUs (AMD EPYC, Intel Xeon, Intel Xeon Platinum 8488C).", "LAK stresses of the perfect crystal, for its volume, in our DFT code (3 atoms): 10 s on 8 vCPUs (AMD EPYC).", "LAK residual resistivity in our DFT code, in which at least one calculation stopped for want of memory: 256 s on 16 vCPUs (AMD EPYC).", "LAK residual resistivity in our DFT code (193 atoms): 31 s on one H100.", "r²SCAN single point on the perfect supercell in our DFT code, 2 runs (81 to 192 atoms): 11 to 20 s each on 16 vCPUs (AMD EPYC).", "PBEsol single point on the perfect supercell in our DFT code (192 atoms): 15 s on 16 vCPUs (AMD EPYC).", "RPBE single point on the perfect supercell in our DFT code (192 atoms): 16 s on 16 vCPUs (AMD EPYC).", "r²SCAN stresses of the perfect crystal, for its volume, in our DFT code (3 atoms): 10 s on 8 vCPUs (AMD EPYC).", "LAK residual resistivity in our DFT code, 3 runs (192 atoms): 290 to 390 s each on 16 vCPUs (AMD EPYC, Intel Xeon, Intel Xeon 6975P-C)."]}